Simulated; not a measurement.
{"formula": "W2B", "space_group": "I4/mcm", "property": "core-level binding energy in X-ray photoemission", "of": {"line": "W 4f7/2"}, "method": {"name": "HSE06 without the valence electrons' spin–orbit coupling, with a core electron lifted to the Fermi level on one atom in a supercell of 48 atoms, and the valence electrons relaxed (ΔSCF)", "program": "dft", "known_error": "In our tests without moments, this calculation in HSE06 put 15 measured lines of elements past Ti too low by 0.4 to 2.8 eV, so only differences between one element's crystals should be set against measurements."}, "notes": ["The energies are the calculation's own, with no measured line to set their scale. In the supercell, the DFT code's search for a lower state of the electrons was off. Satellites, vibrations and surfaces are left out."], "values": {"binding_energy_from_the_fermi_level_eV": 31.22, "counted_from": "the Fermi level"}, "structure": {"cell": {"a": 5.561, "c": 4.758}, "sites": [["W", "8h", 0.1699, 0.6699, 0], ["B", "4a", 0, 0, 0.25]], "relaxed_in": "r²SCAN", "starting_structure": "a measured one from the Crystallography Open Database"}, "ground_state": {"method": "r²SCAN", "program": "dft", "energy_above_hull_meV_per_atom": 0, "magnetic_order": "none"}, "notes_on_the_results": {"notes": ["The same calculation in plain r²SCAN gives 31.84 eV. Part of that difference is the core's own, and alike in all of the element's crystals."]}, "run_times": {"this_property": ["HSE06 single point (6 atoms, 360 k-points): 16 min on 16 vCPUs (AMD EPYC).", "HSE06 ΔSCF core-level binding energy from a ground state and a spin-polarised core-hole run (48 atoms, 45 k-points): 20 min on 32 vCPUs (AMD EPYC).", "r²SCAN single point (6 atoms, 360 k-points): 5 s on 4 vCPUs (AMD EPYC).", "r²SCAN ΔSCF core-level binding energy from a ground state and a spin-polarised core-hole run (48 atoms, 45 k-points): 75 s on 16 vCPUs (AMD EPYC).", "Together these used 15 vCPU-hours."]}}